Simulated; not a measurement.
{"material": "Nb₃Au₂ on c-BN(110)", "family": "contacts to nitride semiconductors", "design": {"semiconductor": "c-BN", "face": "(110)", "contact": "Nb3Au2"}, "name": "Nb₃Au₂ on c-BN(110)", "semiconductor": "c-BN", "semiconductor_face": "(110)", "contact": "Nb3Au2", "contact_structure": "relaxed from COD 1510447", "contact_space_group": "I4/mmm", "spin": "none, so any magnetic order is left out", "terminating_element": null, "segregated_element": null, "method": "Periodic cells of alternating semiconductor and contact, each with two interfaces and its own orientation of the contact, which takes the strain. The learned potential PET-MAD chose each cell's endings and arrangement. Our DFT code then relaxed all but the semiconductor's middle in r²SCAN (PAW, 480 eV). A barrier joins r²SCAN's Fermi level to the bulk's HSE06 band edges through the electrostatic potential in that middle, with spin–orbit coupling in the valence edge. It and the interface energy are means of the cell's two interfaces. The interface energy is against the bulk semiconductor and the strained contact, whose strain energy is the learned potential's, at the chemical potentials given, which are in the middle of any range that is left free, and against the pure element for any added atoms. That with no reservoir has each cell at the potentials that favour it least, of those that the two crystals allow. A relaxation has settled once its forces are under 0.12 eV/Å and the next step promises under 0.03 eV, or once they are under 0.35 eV/Å and two steps have gained under 0.03 eV.", "check_against_measurements": {"summary": "This method failed its comparison with measurements on such contacts. Against published electron barriers of 13 contacts on GaN and AlN, it was 1.16 eV off (root mean square), though studies of n-type and p-type layers differ by more than that among themselves. Within one study, the difference between two contacts was 1.00 eV off, which is worse than the 0.42 eV of predicting none. AlGaN₂, BN, most compounds and interface energies are unchecked. That comparison came before the search was made to favour stoichiometric faces, and a rerun of most of its cases was still worse than predicting none. The calculated gaps of GaN and AlN are 3.15 and 5.61 eV, against a measured 3.43 (Liu et al., MRS Proceedings) and 6.02 (Physical Review B 82, 075208, 2010). So these values are this method's, and aren't known to be a real contact's.", "properties": {}}, "notes": ["every interface is clean and at 0 K; the search lets the outer 3 to 4 Å of each crystal mix, which for a reactive metal can take up most or all of the contact, as that may be only 11 Å thick", "the search is short and can miss the lowest arrangement, and the barriers have no image lowering or band bending", "the k-mesh is shifted to leave out the zone's centre, so states at a band's very edge aren't sampled; a negative barrier means that the Fermi level lies in the band, and its size is rough", "VASP supplied the band edges' small steps from the k-mesh to the true extrema, and the spin–orbit shift", "in choosing the cells, any more or less N than a stoichiometric face has was priced at whichever end of the semiconductor's range of chemical potentials favours it least"], "electron_barrier_eV": 3.13, "hole_barrier_eV": 2.66, "hse06_band_gap_eV": 5.78, "interface_energy_J_per_m2": 3.63, "interface_energy_with_no_reservoir_J_per_m2": 3.74, "values_are": "means over the cells", "cells_without_a_result": 0, "barrier_standard_error_eV": 0.19, "barrier_standard_error_is": "from the 0.27 eV by which such a contact's cells usually scatter", "chemical_potentials_against_the_elements_eV": {"B": -1.32, "N": -1.32, "Nb": -0.16, "Au": -0.24}, "cells": [{"contact_face": "(001)", "contact_strains_percent": [0.8, -5.0], "area_angstrom2": 55.4, "formula": "Au20B96N96Nb25", "electron_barrier_eV": 3.05, "hole_barrier_eV": 2.73, "interface_energy_J_per_m2": 3.49, "k_mesh": [4, 4, 1], "largest_force_eV_per_angstrom": 0.347, "relaxation_settled": true, "thickest_mixed_layer_angstrom": 0.0, "contact_atoms": 45, "contact_atoms_over_3.6_angstrom_from_the_semiconductors": 27, "structure_from_the_learned_potential": {"lattice_angstrom": [[0.0, 7.227, 0.0], [-7.665, 0.0, 0.0], [-1.792, -3.241, 35.551]], "species": ["Au", "Au", "Au", "Au", "Au", "Au", "Au", "Au", "Au", "Au", "Nb", "Nb", "Nb", "Nb", "Nb", "N", "B", "N", "N", "N", "B", "B", "N", "N", "B", "B", "B", "N", "B", "B", "N", "B", "B", "N", "N", "B", "N", "N", "B", "N", "N", "N", "N", "B", "B", "N", "N", "B", "B", "B", "B", "B", "B", "B", "B", "N", "B", "B", "N", "N", "N", "N", "N", "B", "B", "B", "N", "N", "B", "N", "B", "N", "N", "B", "N", "N", "N", "N", "N", "N", "N", "B", "B", "B", "B", "B", "B", "N", "N", "N", "N", "N", "N", "B", "B", "B", "B", "B", "B", "N", "N", "N", "N", "N", "N", "B", "B", "B", "B", "B", "B", "N", "N", "N", "N", "N", "N", "B", "B", "B", "B", "B", "B", "N", "N", "N", "N", "N", "N", "B", "B", "B", "B", "B", "B", "N", "N", "N", "N", "N", "N", "B", "B", "B", "B", "B", "B", "N", "N", "N", "N", "B", "B", "N", "B", "N", "B", "B", "B", "N", "N", "B", "B", "N", "B", "N", "B", "N", "B", "B", "N", "B", "B", "B", "N", "B", "N", "N", "N", "B", "B", "N", "N", "B", "N", "N", "B", "N", "B", "N", "B", "N", "B", "N", "B", "B", "B", "B", "N", "B", "N", "N", "N", "B", "B", "N", "N", "Nb", "Nb", "Nb", "Nb", "Nb", "Au", "Au", "Au", "Au", "Au", "Au", "Au", "Au", "Au", "Au", "Nb", "Nb", "Nb", "Nb", "Nb", "Nb", "Nb", "Nb", "Nb", "Nb", "Nb", "Nb", "Nb", "Nb", "Nb"], "cartesian_positions_angstrom": [[-6.644, 1.623, -14.701], [-3.555, 3.057, -14.674], [-0.442, 4.413, -14.628], [-4.931, 5.972, -14.598], [-1.993, 0.262, -14.604], [-7.226, 6.647, -13.17], [-5.827, 3.628, -13.051], [-2.636, 5.272, -13.031], [-1.563, 2.452, -12.818], [-4.256, 1.009, -12.62], [-5.039, 5.82, -11.546], [-7.045, 1.639, -11.514], [-0.169, 4.608, -11.387], [-3.646, 3.449, -11.338], [-1.6, 7.117, -11.335], [-7.637, 2.727, -9.609], [-1.239, 1.834, -9.606], [-0.064, 6.281, -9.602], [-5.038, 2.663, -9.579], [-2.576, 2.646, -9.564], [-6.413, 5.47, -9.562], [-3.819, 5.428, -9.547], [-2.554, 6.298, -9.524], [-5.115, 6.281, -9.533], [-1.311, 5.461, -9.455], [-6.342, 1.872, -9.456], [-3.818, 1.924, -9.307], [-6.389, 4.504, -8.325], [-7.656, 3.604, -8.307], [-0.011, 0.002, -8.313], [-1.266, 0.896, -8.319], [-5.101, 3.626, -8.3], [-5.117, -0.014, -8.3], [-3.83, 0.86, -8.295], [-3.827, 4.502, -8.296], [-2.54, -0.009, -8.29], [-1.288, 4.472, -8.292], [-6.388, 0.88, -8.294], [-2.555, 3.601, -8.271], [-0.005, 6.318, -7.037], [-5.113, 2.713, -7.021], [-7.664, 2.696, -7.033], [-5.105, 6.32, -7.019], [-6.387, 5.425, -7.015], [-1.271, 1.8, -7.02], [-2.554, 6.324, -7.012], [-2.557, 2.695, -7.013], [-3.828, 5.419, -7.006], [-1.28, 5.414, -7.0], [-6.389, 1.802, -7.002], [-3.838, 1.809, -6.976], [-5.11, 3.618, -5.739], [0.001, -0.003, -5.744], [-0.002, 3.604, -5.746], [-5.114, -0.004, -5.737], [-6.391, 4.511, -5.749], [-2.548, -0.005, -5.732], [-2.552, 3.612, -5.737], [-1.274, 0.898, -5.752], [-6.388, 0.901, -5.742], [-1.276, 4.512, -5.743], [-3.834, 0.899, -5.734], [-3.831, 4.513, -5.746], [-1.278, 1.805, -4.472], [-6.391, 5.422, -4.469], [-6.384, 1.805, -4.464], [-5.111, 2.708, -4.477], [-2.563, 6.314, -4.466], [-3.837, 5.415, -4.468], [-7.664, 2.699, -4.473], [-1.283, 5.418, -4.467], [-2.556, 2.706, -4.473], [-0.007, 6.315, -4.475], [-3.833, 1.81, -4.458], [-5.112, 6.316, -4.472], [-1.278, 4.517, -3.194], [-1.278, 0.903, -3.194], [-6.387, 4.517, -3.194], [-6.387, 0.903, -3.194], [-3.832, 4.517, -3.194], [-3.832, 0.903, -3.194], [0.0, 0.0, -3.194], [0.0, 3.613, -3.194], [-5.11, 0.0, -3.194], [-5.11, 3.613, -3.194], [-2.555, 0.0, -3.194], [-2.555, 3.613, -3.194], [0.0, 6.323, -1.916], [0.0, 2.71, -1.916], [-5.11, 6.323, -1.916], [-5.11, 2.71, -1.916], [-2.555, 6.323, -1.916], [-2.555, 2.71, -1.916], [-6.387, 1.807, -1.916], [-6.387, 5.42, -1.916], [-3.832, 1.807, -1.916], [-3.832, 5.42, -1.916], [-1.278, 1.807, -1.916], [-1.278, 5.42, -1.916], [-6.387, 0.903, -0.639], [-6.387, 4.517, -0.639], [-3.832, 0.903, -0.639], [-3.832, 4.517, -0.639], [-1.278, 0.903, -0.639], [-1.278, 4.517, -0.639], [-5.11, 3.613, -0.639], [-5.11, 7.227, -0.639], [-2.555, 3.613, -0.639], [-2.555, 7.227, -0.639], [0.0, 3.613, -0.639], [0.0, 7.227, -0.639], [-5.11, 2.71, 0.639], [-5.11, 6.323, 0.639], [-2.555, 2.71, 0.639], [-2.555, 6.323, 0.639], [-7.665, 2.71, 0.639], [-7.665, 6.323, 0.639], [-3.832, 5.42, 0.639], [-3.832, 1.807, 0.639], [-1.278, 5.42, 0.639], [-1.278, 1.807, 0.639], [-6.387, 5.42, 0.639], [-6.387, 1.807, 0.639], [-3.832, 4.517, 1.916], [-3.832, 0.903, 1.916], [-1.278, 4.517, 1.916], [-1.278, 0.903, 1.916], [-6.387, 4.517, 1.916], [-6.387, 0.903, 1.916], [-2.555, 0.0, 1.916], [-2.555, 3.613, 1.916], [0.0, 0.0, 1.916], [0.0, 3.613, 1.916], [-5.11, 0.0, 1.916], [-5.11, 3.613, 1.916], [-2.555, 6.323, 3.194], [-2.555, 2.71, 3.194], [0.0, 6.323, 3.194], [0.0, 2.71, 3.194], [-5.11, 6.323, 3.194], [-5.11, 2.71, 3.194], [-1.278, 1.807, 3.194], [-1.278, 5.42, 3.194], [-6.387, 1.807, 3.194], [-6.387, 5.42, 3.194], [-3.832, 1.807, 3.194], [-3.832, 5.42, 3.194], [-1.283, 4.503, 4.467], [-3.84, 4.51, 4.471], [-3.837, 0.899, 4.474], [-1.28, 0.898, 4.468], [-7.668, 3.609, 4.463], [-2.564, 3.612, 4.466], [-6.398, 4.507, 4.47], [-2.557, -0.001, 4.465], [-6.387, 0.902, 4.474], [-5.114, -0.002, 4.462], [-5.118, 3.616, 4.468], [0.003, 0.001, 4.468], [-2.56, 6.309, 5.736], [-7.673, 2.703, 5.736], [-3.84, 5.413, 5.736], [-1.285, 1.803, 5.734], [-5.115, 6.318, 5.739], [-3.839, 1.807, 5.741], [-2.563, 2.707, 5.742], [-1.27, 5.412, 5.735], [0.002, 6.319, 5.743], [-6.393, 1.802, 5.749], [-6.392, 5.413, 5.741], [-5.116, 2.711, 5.755], [-2.56, 0.0, 6.976], [-5.12, -0.007, 7.001], [-2.557, 3.617, 7.005], [-1.281, 0.894, 7.01], [-7.666, 3.605, 6.998], [-1.276, 4.511, 7.011], [-3.842, 0.902, 7.022], [-3.835, 4.517, 7.019], [-7.659, -0.002, 7.013], [-5.109, 3.618, 7.026], [-6.387, 0.898, 7.035], [-6.389, 4.511, 7.038], [-1.28, 1.792, 8.269], [-0.016, 2.663, 8.29], [-2.55, 2.692, 8.29], [-1.275, 5.41, 8.286], [-5.121, 6.307, 8.293], [-3.828, 1.822, 8.299], [-2.564, 6.279, 8.298], [-3.853, 5.412, 8.297], [-7.663, 6.314, 8.31], [-6.381, 1.803, 8.309], [-5.116, 2.698, 8.329], [-6.404, 5.425, 8.312], [-2.548, 0.115, 9.309], [-0.043, 3.649, 9.457], [-5.082, 0.068, 9.455], [-1.284, 4.49, 9.518], [-2.551, 3.622, 9.54], [-3.842, 4.482, 9.527], [-1.311, 0.843, 9.559], [-3.77, 0.852, 9.575], [-5.138, 3.666, 9.562], [-7.638, 0.032, 9.599], [-6.46, 4.469, 9.594], [-6.375, 0.927, 9.61], [-0.327, 5.318, 11.326], [-2.369, 1.645, 11.33], [-6.557, 2.81, 11.381], [-5.76, 7.078, 11.511], [-3.762, 4.024, 11.541], [-2.981, 6.437, 12.615], [-0.285, 0.643, 12.809], [-1.361, 3.468, 13.022], [-4.545, 1.837, 13.049], [-5.959, 4.854, 13.162], [-0.721, 5.685, 14.596], [-3.656, 4.176, 14.589], [-5.348, 7.045, 14.692], [-2.273, 1.246, 14.666], [-6.826, 2.61, 14.612], [-3.014, 6.315, 16.21], [-4.527, 2.026, 16.206], [-7.609, 0.539, 16.256], [-6.08, 4.831, 16.175], [-1.425, 3.44, 16.188], [-2.236, 1.268, 17.768], [-3.762, 4.162, 17.771], [-6.821, 2.714, 17.789], [-5.307, 7.047, 17.774], [-0.707, 5.595, 17.764], [-3.04, 6.325, 19.289], [-4.49, 2.013, 19.356], [-7.604, 0.575, 19.342], [-6.088, 4.881, 19.338], [-1.465, 3.394, 19.37]]}, "structure_relaxed_in_r2scan": {"lattice_angstrom": [[0.0, 7.227, 0.0], [-7.665, 0.0, 0.0], [-1.764, -3.185, 35.525]], "species": ["Au", "Au", "Au", "Au", "Au", "Au", "Au", "Au", "Au", "Au", "Nb", "Nb", "Nb", "Nb", "Nb", "N", "B", "N", "N", "N", "B", "B", "N", "N", "B", "B", "B", "N", "B", "B", "N", "B", "B", "N", "N", "B", "N", "N", "B", "N", "N", "N", "N", "B", "B", "N", "N", "B", "B", "B", "B", "B", "B", "B", "B", "N", "B", "B", "N", "N", "N", "N", "N", "B", "B", "B", "N", "N", "B", "N", "B", "N", "N", "B", "N", "N", "N", "N", "N", "N", "N", "B", "B", "B", "B", "B", "B", "N", "N", "N", "N", "N", "N", "B", "B", "B", "B", "B", "B", "N", "N", "N", "N", "N", "N", "B", "B", "B", "B", "B", "B", "N", "N", "N", "N", "N", "N", "B", "B", "B", "B", "B", "B", "N", "N", "N", "N", "N", "N", "B", "B", "B", "B", "B", "B", "N", "N", "N", "N", "N", "N", "B", "B", "B", "B", "B", "B", "N", "N", "N", "N", "B", "B", "N", "B", "N", "B", "B", "B", "N", "N", "B", "B", "N", "B", "N", "B", "N", "B", "B", "N", "B", "B", "B", "N", "B", "N", "N", "N", "B", "B", "N", "N", "B", "N", "N", "B", "N", "B", "N", "B", "N", "B", "N", "B", "B", "B", "B", "N", "B", "N", "N", "N", "B", "B", "N", "N", "Nb", "Nb", "Nb", "Nb", "Nb", "Au", "Au", "Au", "Au", "Au", "Au", "Au", "Au", "Au", "Au", "Nb", "Nb", "Nb", "Nb", "Nb", "Nb", "Nb", "Nb", "Nb", "Nb", "Nb", "Nb", "Nb", "Nb", "Nb"], "cartesian_positions_angstrom": [[-6.671, 1.432, -14.685], [-3.625, 2.891, -14.65], [-0.433, 4.257, -14.686], [-4.995, 5.806, -14.591], [-2.023, 0.117, -14.598], [-7.303, 6.441, -13.156], [-5.943, 3.342, -12.93], [-2.609, 5.094, -13.101], [-1.514, 2.415, -12.832], [-4.193, 0.873, -12.634], [-5.022, 5.707, -11.6], [-7.301, 1.264, -11.348], [-0.158, 4.498, -11.317], [-3.734, 3.373, -11.342], [-1.852, 7.05, -11.378], [-7.65, 2.754, -9.666], [-1.272, 1.866, -9.595], [-0.031, 6.318, -9.619], [-5.02, 2.678, -9.543], [-2.579, 2.679, -9.552], [-6.395, 5.486, -9.562], [-3.823, 5.452, -9.557], [-2.557, 6.323, -9.507], [-5.112, 6.289, -9.572], [-1.31, 5.471, -9.497], [-6.318, 1.922, -9.493], [-3.806, 1.931, -9.291], [-6.383, 4.516, -8.323], [-7.654, 3.624, -8.336], [-0.005, 0.02, -8.326], [-1.27, 0.911, -8.314], [-5.088, 3.644, -8.312], [-5.122, -0.007, -8.342], [-3.832, 0.867, -8.286], [-3.82, 4.522, -8.293], [-2.541, 0.004, -8.296], [-1.285, 4.498, -8.298], [-6.383, 0.909, -8.312], [-2.558, 3.628, -8.294], [0.0, 6.318, -7.032], [-5.105, 2.712, -7.012], [-7.66, 2.706, -7.037], [-5.11, 6.318, -7.03], [-6.384, 5.416, -7.032], [-1.272, 1.805, -7.031], [-2.549, 6.326, -7.004], [-2.557, 2.707, -7.011], [-3.828, 5.422, -7.023], [-1.28, 5.41, -7.018], [-6.384, 1.803, -7.024], [-3.834, 1.804, -6.987], [-5.1, 3.611, -5.74], [0.002, 0.002, -5.751], [0.01, 3.606, -5.75], [-5.11, -0.008, -5.751], [-6.376, 4.509, -5.748], [-2.552, -0.0, -5.741], [-2.547, 3.61, -5.738], [-1.277, 0.904, -5.743], [-6.382, 0.904, -5.742], [-1.269, 4.506, -5.744], [-3.833, 0.898, -5.736], [-3.823, 4.513, -5.745], [-1.278, 1.811, -4.467], [-6.384, 5.419, -4.473], [-6.388, 1.813, -4.466], [-5.106, 2.709, -4.465], [-2.552, 6.327, -4.469], [-3.831, 5.422, -4.471], [-7.667, 2.708, -4.466], [-1.278, 5.417, -4.471], [-2.558, 2.709, -4.465], [0.002, 6.319, -4.47], [-3.832, 1.806, -4.465], [-5.111, 6.323, -4.468], [-1.278, 4.517, -3.194], [-1.278, 0.903, -3.194], [-6.387, 4.517, -3.194], [-6.387, 0.903, -3.194], [-3.832, 4.517, -3.194], [-3.832, 0.903, -3.194], [0.0, 0.0, -3.194], [0.0, 3.613, -3.194], [-5.11, 0.0, -3.194], [-5.11, 3.613, -3.194], [-2.555, 0.0, -3.194], [-2.555, 3.613, -3.194], [0.0, 6.323, -1.916], [0.0, 2.71, -1.916], [-5.11, 6.323, -1.916], [-5.11, 2.71, -1.916], [-2.555, 6.323, -1.916], [-2.555, 2.71, -1.916], [-6.387, 1.807, -1.916], [-6.387, 5.42, -1.916], [-3.832, 1.807, -1.916], [-3.832, 5.42, -1.916], [-1.278, 1.807, -1.916], [-1.278, 5.42, -1.916], [-6.387, 0.903, -0.639], [-6.387, 4.517, -0.639], [-3.832, 0.903, -0.639], [-3.832, 4.517, -0.639], [-1.278, 0.903, -0.639], [-1.278, 4.517, -0.639], [-5.11, 3.613, -0.639], [-5.11, 7.227, -0.639], [-2.555, 3.613, -0.639], [-2.555, 7.227, -0.639], [0.0, 3.613, -0.639], [0.0, 7.227, -0.639], [-5.11, 2.71, 0.639], [-5.11, 6.323, 0.639], [-2.555, 2.71, 0.639], [-2.555, 6.323, 0.639], [-7.665, 2.71, 0.639], [-7.665, 6.323, 0.639], [-3.832, 5.42, 0.639], [-3.832, 1.807, 0.639], [-1.278, 5.42, 0.639], [-1.278, 1.807, 0.639], [-6.387, 5.42, 0.639], [-6.387, 1.807, 0.639], [-3.832, 4.517, 1.916], [-3.832, 0.903, 1.916], [-1.278, 4.517, 1.916], [-1.278, 0.903, 1.916], [-6.387, 4.517, 1.916], [-6.387, 0.903, 1.916], [-2.555, 0.0, 1.916], [-2.555, 3.613, 1.916], [0.0, 0.0, 1.916], [0.0, 3.613, 1.916], [-5.11, 0.0, 1.916], [-5.11, 3.613, 1.916], [-2.555, 6.323, 3.194], [-2.555, 2.71, 3.194], [0.0, 6.323, 3.194], [0.0, 2.71, 3.194], [-5.11, 6.323, 3.194], [-5.11, 2.71, 3.194], [-1.278, 1.807, 3.194], [-1.278, 5.42, 3.194], [-6.387, 1.807, 3.194], [-6.387, 5.42, 3.194], [-3.832, 1.807, 3.194], [-3.832, 5.42, 3.194], [-1.268, 4.518, 4.469], [-3.83, 4.519, 4.468], [-3.827, 0.907, 4.466], [-1.27, 0.907, 4.468], [-7.658, 3.613, 4.47], [-2.55, 3.618, 4.471], [-6.38, 4.515, 4.472], [-2.55, 0.004, 4.463], [-6.382, 0.906, 4.467], [-5.106, 0.006, 4.466], [-5.103, 3.616, 4.469], [0.009, 0.005, 4.468], [-2.552, 6.325, 5.737], [-7.655, 2.708, 5.742], [-3.828, 5.42, 5.747], [-1.269, 1.813, 5.739], [-5.104, 6.329, 5.748], [-3.826, 1.814, 5.739], [-2.548, 2.714, 5.748], [-1.27, 5.425, 5.738], [0.002, 6.333, 5.746], [-6.378, 1.809, 5.747], [-6.388, 5.426, 5.753], [-5.103, 2.714, 5.748], [-2.559, 0.011, 6.985], [-5.106, 0.009, 7.026], [-2.549, 3.628, 7.027], [-1.279, 0.912, 7.012], [-7.664, 3.617, 7.016], [-1.27, 4.53, 7.003], [-3.83, 0.919, 7.01], [-3.835, 4.524, 7.029], [-7.658, 0.012, 7.031], [-5.109, 3.622, 7.034], [-6.381, 0.911, 7.032], [-6.385, 4.523, 7.037], [-1.279, 1.827, 8.294], [-0.009, 2.696, 8.293], [-2.541, 2.72, 8.297], [-1.259, 5.433, 8.296], [-5.104, 6.34, 8.314], [-3.814, 1.846, 8.313], [-2.554, 6.296, 8.286], [-3.845, 5.424, 8.341], [-7.655, 6.345, 8.315], [-6.377, 1.822, 8.336], [-5.11, 2.719, 8.322], [-6.394, 5.448, 8.33], [-2.535, 0.136, 9.293], [-0.037, 3.667, 9.491], [-5.042, 0.126, 9.494], [-1.278, 4.523, 9.502], [-2.546, 3.656, 9.559], [-3.834, 4.498, 9.569], [-1.305, 0.88, 9.554], [-3.747, 0.885, 9.55], [-5.114, 3.69, 9.559], [-7.658, 0.074, 9.598], [-6.424, 4.51, 9.618], [-6.37, 0.96, 9.666], [-0.567, 5.26, 11.369], [-2.44, 1.598, 11.342], [-6.536, 2.737, 11.315], [-6.021, 6.718, 11.358], [-3.745, 3.927, 11.6], [-2.907, 6.321, 12.625], [-0.226, 0.658, 12.83], [-1.341, 3.337, 13.119], [-4.66, 1.568, 12.924], [-6.024, 4.68, 13.162], [-0.732, 5.594, 14.605], [-3.719, 4.047, 14.596], [-5.374, 6.899, 14.692], [-2.345, 1.121, 14.639], [-6.809, 2.495, 14.688], [-3.039, 6.191, 16.249], [-4.538, 1.878, 16.248], [-7.647, 0.412, 16.273], [-6.105, 4.728, 16.217], [-1.478, 3.317, 16.206], [-2.253, 1.15, 17.759], [-3.786, 4.036, 17.762], [-6.844, 2.588, 17.772], [-5.319, 6.931, 17.765], [-0.725, 5.475, 17.762], [-3.045, 6.202, 19.26], [-4.509, 1.897, 19.311], [-7.598, 0.453, 19.29], [-6.095, 4.762, 19.281], [-1.476, 3.297, 19.307]]}}, {"contact_face": "(001)", "contact_strains_percent": [6.2, 0.1], "area_angstrom2": 36.9, "formula": "Au12B64N64Nb15", "electron_barrier_eV": 3.2, "hole_barrier_eV": 2.58, "interface_energy_J_per_m2": 3.77, "k_mesh": [6, 4, 1], "largest_force_eV_per_angstrom": 0.276, "relaxation_settled": true, "thickest_mixed_layer_angstrom": 0.0, "contact_atoms": 27, "contact_atoms_over_3.6_angstrom_from_the_semiconductors": 15, "structure_from_the_learned_potential": {"lattice_angstrom": [[-5.11, 0.0, 0.0], [-2.555, -7.227, 0.0], [-1.265, 0.612, 34.553]], "species": ["Au", "Au", "Au", "Au", "Au", "Au", "Nb", "Nb", "Nb", "N", "N", "B", "N", "B", "N", "B", "B", "B", "N", "N", "B", "B", "B", "N", "N", "N", "N", "B", "N", "N", "B", "B", "B", "B", "B", "B", "B", "N", "N", "N", "N", "B", "B", "B", "N", "N", "N", "B", "N", "N", "N", "N", "N", "B", "B", "B", "B", "N", "N", "N", "N", "B", "B", "B", "B", "N", "N", "N", "N", "B", "B", "B", "B", "N", "N", "N", "N", "B", "B", "B", "B", "N", "N", "N", "N", "B", "B", "B", "B", "N", "N", "N", "N", "B", "B", "B", "B", "B", "N", "N", "N", "B", "N", "B", "B", "N", "N", "N", "N", "B", "B", "B", "B", "B", "B", "B", "B", "N", "N", "N", "N", "N", "B", "N", "B", "B", "N", "N", "B", "B", "B", "N", "B", "N", "B", "N", "N", "Nb", "Nb", "Nb", "Au", "Au", "Au", "Au", "Au", "Au", "Nb", "Nb", "Nb", "Nb", "Nb", "Nb", "Nb", "Nb", "Nb"], "cartesian_positions_angstrom": [[-2.166, -5.102, -14.352], [-1.733, -0.314, -14.3], [-4.841, -2.676, -14.273], [-4.82, -5.151, -12.81], [-4.117, -0.301, -12.722], [-2.413, -2.652, -12.682], [-2.331, -5.161, -11.486], [-1.445, -0.253, -11.326], [-5.019, -2.719, -11.305], [-5.108, -4.499, -9.589], [-5.16, -0.965, -9.585], [-3.838, -5.389, -9.572], [-2.541, -0.949, -9.545], [-3.839, -1.752, -9.53], [-2.566, -4.549, -9.519], [-6.37, -5.328, -9.456], [-1.288, -1.777, -9.43], [-2.56, -7.223, -8.311], [-6.383, -6.352, -8.316], [-3.842, -6.343, -8.313], [-5.107, -3.63, -8.297], [-5.11, -7.238, -8.298], [-2.569, -3.612, -8.289], [-3.842, -2.719, -8.292], [-1.285, -2.757, -8.282], [-5.113, -0.903, -7.031], [-5.111, -4.525, -7.021], [-3.833, -5.429, -7.011], [-2.562, -4.521, -7.013], [-2.556, -0.907, -7.017], [-6.391, -5.425, -7.007], [-3.834, -1.807, -7.004], [-1.279, -1.811, -6.995], [-2.558, -7.23, -5.745], [-5.11, -3.617, -5.74], [-2.557, -3.62, -5.733], [-5.109, -7.233, -5.741], [-6.39, -6.333, -5.744], [-3.834, -6.333, -5.741], [-3.833, -2.718, -5.736], [-1.281, -2.719, -5.737], [-6.387, -5.421, -4.467], [-3.833, -5.422, -4.466], [-3.839, -1.805, -4.463], [-5.114, -0.901, -4.473], [-2.559, -0.908, -4.469], [-5.11, -4.519, -4.472], [-1.276, -1.806, -4.464], [-2.557, -4.523, -4.467], [-6.387, -6.323, -3.194], [-3.832, -6.323, -3.194], [-3.832, -2.71, -3.194], [-1.278, -2.71, -3.194], [-5.11, -3.613, -3.194], [-2.555, -3.613, -3.194], [-2.555, 0.0, -3.194], [0.0, 0.0, -3.194], [-5.11, -4.517, -1.916], [-2.555, -4.517, -1.916], [-2.555, -0.903, -1.916], [-5.11, -0.903, -1.916], [-3.832, -1.807, -1.916], [-1.278, -1.807, -1.916], [-3.832, -5.42, -1.916], [-6.387, -5.42, -1.916], [-3.832, -2.71, -0.639], [-1.278, -2.71, -0.639], [-3.832, -6.323, -0.639], [-6.387, -6.323, -0.639], [-2.555, 0.0, -0.639], [0.0, 0.0, -0.639], [-2.555, -3.613, -0.639], [-5.11, -3.613, -0.639], [-2.555, -0.903, 0.639], [-5.11, -0.903, 0.639], [-2.555, -4.517, 0.639], [-5.11, -4.517, 0.639], [-3.832, -5.42, 0.639], [-6.387, -5.42, 0.639], [-1.278, -1.807, 0.639], [-3.832, -1.807, 0.639], [-3.832, -6.323, 1.916], [-6.387, -6.323, 1.916], [-1.278, -2.71, 1.916], [-3.832, -2.71, 1.916], [-2.555, -3.613, 1.916], [-5.11, -3.613, 1.916], [0.0, 0.0, 1.916], [-2.555, 0.0, 1.916], [-2.555, -4.517, 3.194], [-5.11, -4.517, 3.194], [-5.11, -0.903, 3.194], [-2.555, -0.903, 3.194], [-1.278, -1.807, 3.194], [-3.832, -1.807, 3.194], [-6.387, -5.42, 3.194], [-3.832, -5.42, 3.194], [-5.111, -3.612, 4.467], [-6.396, -6.325, 4.469], [-3.833, -6.324, 4.474], [-1.282, -2.709, 4.473], [-5.113, -7.223, 4.467], [-3.834, -2.709, 4.474], [-2.558, -3.613, 4.464], [-2.558, -7.23, 4.467], [-5.116, -4.523, 5.741], [-2.558, -4.522, 5.738], [-2.561, -0.903, 5.747], [-5.113, -0.904, 5.748], [-6.392, -5.424, 5.738], [-1.28, -1.801, 5.739], [-3.835, -5.417, 5.739], [-3.837, -1.804, 5.745], [-5.111, -3.61, 6.996], [-5.109, -7.22, 7.009], [-2.557, -3.609, 7.002], [-2.556, -7.224, 7.017], [-1.28, -2.706, 7.01], [-6.392, -6.322, 7.019], [-3.831, -6.318, 7.023], [-3.833, -2.704, 7.03], [-5.116, -4.547, 8.286], [-1.273, -1.807, 8.296], [-2.564, -4.512, 8.291], [-6.4, -5.408, 8.293], [-3.828, -5.42, 8.296], [-2.55, -0.923, 8.316], [-5.113, -0.908, 8.321], [-3.836, -1.796, 8.311], [-5.119, -3.57, 9.437], [-5.092, -7.126, 9.462], [-6.398, -6.347, 9.519], [-2.553, -3.544, 9.533], [-1.256, -2.734, 9.551], [-2.564, -7.177, 9.576], [-3.834, -6.287, 9.588], [-3.879, -2.758, 9.589], [-3.729, -4.513, 11.298], [-5.267, -2.042, 11.329], [-6.156, -6.957, 11.489], [-6.232, -4.448, 12.679], [-2.828, -2.1, 12.718], [-3.54, -6.951, 12.804], [-3.554, -4.477, 14.259], [-5.555, -2.114, 14.302], [-6.009, -6.902, 14.344], [-3.415, -6.906, 15.786], [-6.012, -4.493, 15.766], [-3.138, -2.086, 15.788], [-0.768, -2.086, 17.279], [-5.874, -6.899, 17.298], [-3.357, -4.49, 17.247], [-3.14, -6.903, 18.763], [-5.946, -4.487, 18.762], [-3.461, -2.082, 18.779]]}, "structure_relaxed_in_r2scan": {"lattice_angstrom": [[-5.11, 0.0, 0.0], [-2.555, -7.227, 0.0], [-1.252, 0.576, 34.51]], "species": ["Au", "Au", "Au", "Au", "Au", "Au", "Nb", "Nb", "Nb", "N", "N", "B", "N", "B", "N", "B", "B", "B", "N", "N", "B", "B", "B", "N", "N", "N", "N", "B", "N", "N", "B", "B", "B", "B", "B", "B", "B", "N", "N", "N", "N", "B", "B", "B", "N", "N", "N", "B", "N", "N", "N", "N", "N", "B", "B", "B", "B", "N", "N", "N", "N", "B", "B", "B", "B", "N", "N", "N", "N", "B", "B", "B", "B", "N", "N", "N", "N", "B", "B", "B", "B", "N", "N", "N", "N", "B", "B", "B", "B", "N", "N", "N", "N", "B", "B", "B", "B", "B", "N", "N", "N", "B", "N", "B", "B", "N", "N", "N", "N", "B", "B", "B", "B", "B", "B", "B", "B", "N", "N", "N", "N", "N", "B", "N", "B", "B", "N", "N", "B", "B", "B", "N", "B", "N", "B", "N", "N", "Nb", "Nb", "Nb", "Au", "Au", "Au", "Au", "Au", "Au", "Nb", "Nb", "Nb", "Nb", "Nb", "Nb", "Nb", "Nb", "Nb"], "cartesian_positions_angstrom": [[-2.179, -5.127, -14.325], [-1.781, -0.306, -14.26], [-4.858, -2.708, -14.237], [-4.894, -5.144, -12.791], [-4.177, -0.344, -12.712], [-2.429, -2.654, -12.669], [-2.368, -5.167, -11.497], [-1.539, -0.18, -11.324], [-5.052, -2.715, -11.297], [-5.104, -4.464, -9.582], [-5.173, -0.979, -9.607], [-3.845, -5.364, -9.579], [-2.549, -0.921, -9.542], [-3.837, -1.707, -9.512], [-2.558, -4.528, -9.539], [-6.352, -5.317, -9.492], [-1.304, -1.756, -9.423], [-2.566, -7.207, -8.311], [-6.385, -6.331, -8.324], [-3.841, -6.326, -8.315], [-5.109, -3.604, -8.308], [-5.109, -7.218, -8.308], [-2.569, -3.608, -8.313], [-3.835, -2.695, -8.302], [-1.297, -2.732, -8.281], [-5.114, -0.9, -7.027], [-5.113, -4.516, -7.018], [-3.838, -5.419, -7.017], [-2.564, -4.519, -7.02], [-2.56, -0.893, -7.011], [-6.392, -5.418, -7.014], [-3.832, -1.799, -7.01], [-1.289, -1.801, -7.0], [-2.559, -7.223, -5.744], [-5.111, -3.619, -5.735], [-2.562, -3.619, -5.741], [-5.111, -7.226, -5.738], [-6.393, -6.328, -5.742], [-3.832, -6.326, -5.74], [-3.837, -2.713, -5.743], [-1.282, -2.716, -5.739], [-6.391, -5.418, -4.469], [-3.832, -5.42, -4.468], [-3.837, -1.804, -4.468], [-5.113, -0.902, -4.471], [-2.557, -0.907, -4.464], [-5.11, -4.524, -4.461], [-1.278, -1.805, -4.466], [-2.558, -4.519, -4.464], [-6.387, -6.323, -3.194], [-3.832, -6.323, -3.194], [-3.832, -2.71, -3.194], [-1.278, -2.71, -3.194], [-5.11, -3.613, -3.194], [-2.555, -3.613, -3.194], [-2.555, 0.0, -3.194], [0.0, 0.0, -3.194], [-5.11, -4.517, -1.916], [-2.555, -4.517, -1.916], [-2.555, -0.903, -1.916], [-5.11, -0.903, -1.916], [-3.832, -1.807, -1.916], [-1.278, -1.807, -1.916], [-3.832, -5.42, -1.916], [-6.387, -5.42, -1.916], [-3.832, -2.71, -0.639], [-1.278, -2.71, -0.639], [-3.832, -6.323, -0.639], [-6.387, -6.323, -0.639], [-2.555, 0.0, -0.639], [0.0, 0.0, -0.639], [-2.555, -3.613, -0.639], [-5.11, -3.613, -0.639], [-2.555, -0.903, 0.639], [-5.11, -0.903, 0.639], [-2.555, -4.517, 0.639], [-5.11, -4.517, 0.639], [-3.832, -5.42, 0.639], [-6.387, -5.42, 0.639], [-1.278, -1.807, 0.639], [-3.832, -1.807, 0.639], [-3.832, -6.323, 1.916], [-6.387, -6.323, 1.916], [-1.278, -2.71, 1.916], [-3.832, -2.71, 1.916], [-2.555, -3.613, 1.916], [-5.11, -3.613, 1.916], [0.0, 0.0, 1.916], [-2.555, 0.0, 1.916], [-2.555, -4.517, 3.194], [-5.11, -4.517, 3.194], [-5.11, -0.903, 3.194], [-2.555, -0.903, 3.194], [-1.278, -1.807, 3.194], [-3.832, -1.807, 3.194], [-6.387, -5.42, 3.194], [-3.832, -5.42, 3.194], [-5.113, -3.612, 4.466], [-6.389, -6.328, 4.463], [-3.833, -6.329, 4.464], [-1.278, -2.71, 4.465], [-5.111, -7.227, 4.47], [-3.833, -2.714, 4.47], [-2.554, -3.613, 4.47], [-2.556, -7.227, 4.467], [-5.116, -4.525, 5.739], [-2.559, -4.525, 5.742], [-2.561, -0.905, 5.749], [-5.11, -0.902, 5.744], [-6.395, -5.429, 5.74], [-1.278, -1.803, 5.737], [-3.835, -5.426, 5.738], [-3.838, -1.803, 5.742], [-5.121, -3.609, 6.999], [-5.119, -7.222, 7.02], [-2.56, -3.609, 7.009], [-2.564, -7.223, 7.021], [-1.286, -2.706, 7.006], [-6.401, -6.323, 7.023], [-3.84, -6.322, 7.018], [-3.839, -2.703, 7.03], [-5.134, -4.539, 8.282], [-1.277, -1.801, 8.303], [-2.564, -4.505, 8.3], [-6.406, -5.416, 8.318], [-3.838, -5.412, 8.308], [-2.554, -0.914, 8.326], [-5.118, -0.908, 8.316], [-3.844, -1.788, 8.318], [-5.139, -3.56, 9.42], [-5.078, -7.125, 9.494], [-6.395, -6.34, 9.539], [-2.561, -3.519, 9.514], [-1.274, -2.728, 9.542], [-2.572, -7.175, 9.582], [-3.827, -6.272, 9.58], [-3.896, -2.791, 9.611], [-3.764, -4.526, 11.302], [-5.381, -1.984, 11.329], [-6.205, -6.974, 11.501], [-6.25, -4.452, 12.662], [-2.904, -2.15, 12.713], [-3.636, -6.959, 12.79], [-3.556, -4.518, 14.223], [-5.621, -2.109, 14.276], [-6.045, -6.924, 14.326], [-3.443, -6.92, 15.752], [-6.007, -4.517, 15.758], [-3.214, -2.121, 15.756], [-0.796, -2.13, 17.264], [-5.899, -6.945, 17.274], [-3.378, -4.528, 17.229], [-3.197, -6.965, 18.753], [-5.946, -4.534, 18.75], [-3.467, -2.131, 18.764]]}}], "notes_on_the_results": {"notes": ["the search could add or remove atoms at the chemical potentials given, as if from a reservoir, and the interface energy includes what that gained; had the two crystals been their only source, with pure elements left over, the same cells would give 3.74 J/m², or less if those elements reacted in turn"]}, "run_times": ["structure search with the learned potential PET-MAD, 2 runs (155 to 237 atoms): 1,232 to 1,622 s each on 16 vCPUs (AMD EPYC).", "r²SCAN relaxation in our DFT code, 2 runs (155 to 237 atoms): 236 to 396 s each on 16 vCPUs (AMD EPYC, Intel Xeon).", "r²SCAN single point in our DFT code (237 atoms): 842 s on 16 vCPUs (AMD EPYC).", "r²SCAN single point in our DFT code (155 atoms): 127 s on 16 vCPUs (AMD EPYC)."]}